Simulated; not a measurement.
{"formula": "Tl2HfSnS5", "space_group": "Cmc2_1", "property": "Bader charges", "method": {"name": "r²SCAN+rVV10, with Bader's analysis of the density", "program": "our DFT code", "known_error": "In our tests on over 100 crystals, our DFT code's and VASP's mean charges of an element differed by 0.01 e in the median, and by about 0.3 e at most, in perchlorates, where our DFT code's match a calculation with all the electrons."}, "notes": ["Sites are numbered by element in the order of the structure's list, and are given only where an element's atoms differ by 0.05 e or more.", "A Bader charge is not an oxidation state: in a salt it's usually smaller, and in an alloy it also counts how the atoms share the space.", "Our own script averages the atoms' charges, and gives any maximum of the density on a bond between two like atoms of a non-metal or metalloid to those atoms.", "The values leave out spin–orbit coupling.", "The remaining notes are on the crystal's structure and ground state.", "Without spin–orbit coupling, a narrow gap in r²SCAN+rVV10 of a compound of Sb, Te, Hg or Tl can be too wide as well as too narrow."], "structure": {"cell": {"a": 3.766, "b": 17.974, "c": 13.831}, "sites": [["Tl", "4a", 0, 0.1252, 0], ["Tl", "4a", 0, 0.1403, 0.3512], ["Hf", "4a", 0, 0.2154, 0.6442], ["Sn", "4a", 0, 0.447, 0.2497], ["S", "4a", 0, 0.0482, 0.6356], ["S", "4a", 0, 0.2974, 0.0273], ["S", "4a", 0, 0.3122, 0.2766], ["S", "4a", 0, 0.3444, 0.6663], ["S", "4a", 0, 0.4902, 0.8947]], "relaxed_in": "r²SCAN+rVV10", "starting_structure": "a calculated one from the Alexandria database"}, "values": {"mean_charges_e": {"Tl": 0.63, "Hf": 2.18, "Sn": 1.55, "S": -1.0}, "charges_of_unlike_sites_e": {"S1": -0.88, "S2": -1.13, "S3": -1.1, "S4": -1.03, "S5": -0.85}, "mean_basin_volumes_Å3": {"Tl": 28.9, "Hf": 13.0, "Sn": 18.0, "S": 29.0}}, "ground_state": {"method": "r²SCAN+rVV10", "program": "our DFT code", "energy_above_hull_meV_per_atom": 59, "magnetic_order": "none"}, "run_times": {"this_property": ["Our DFT code, r²SCAN+rVV10 single point with Bader charges (18 atoms, 120 k-points): 49 s on 16 vCPUs (Intel Xeon)."]}}